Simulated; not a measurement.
{"formula": "LiCuCoF6", "space_group": "P4_2nm", "property": "relaxed structure and formation energy", "method": {"name": "r²SCAN+U (U = 2.3 eV on Co)", "program": "dft", "known_error": "On oxides and halides with a U in our tests, it missed measured formation enthalpies by 0.03 eV per atom and volumes by 1% on average. Its competing phases and elements may have used any of our builds. Put on one zero, their energies agreed within 0.13 meV per atom in nine of ten, but about one magnetic run in fifty ended in another state."}, "notes": ["A learned potential took the relaxation's first steps, and DFT finished it. No distortion of lower symmetry was looked for, except any that an order of spins or orbitals brings, so the crystal may be unstable against one.", "The hull is built from a list of measured and predicted phases of these elements, in the same method. Most of those were relaxed by a learned potential and then loosely by DFT, which in a few left the potential's cell as it was.", "The energies of the metals with a U, and of O₂, F₂ and Cl₂, each have a shift that is fitted to measured formation enthalpies.", "In our tests on fluorides of Cr and Co, the method favoured the metal's higher valence by about 0.2 eV per metal atom, which bears on the energy above the hull.", "A label such as F1 counts that element's sites, in the structure's order.", "The formation energy is relative to bcc Li, fcc Cu, Co's fitted energy and F₂'s fitted energy.", "Our list of phases has no other structure of this formula, so none was compared.", "The relaxed crystal is itself among the listed phases, one from the Materials Project.", "Its gap is called direct or indirect in the zone of the magnetic cell, which is twice as large as the crystal's primitive cell and folds its bands.", "r²SCAN+U can choose the wrong magnetic order, or give one to a crystal that really has none."], "caution": "Some of these results are doubtful; see the notes after them.", "structure": {"cell": {"a": 4.527, "c": 9.311}, "sites": [["Li", "2a", 0, 0, 0], ["Cu", "2a", 0, 0, 0.3346], ["Co", "2a", 0, 0, 0.6661], ["F", "4c", 0.1985, 0.1985, 0.5086], ["F", "4c", 0.2039, 0.2039, 0.8282], ["F", "4c", 0.2099, 0.2099, 0.1676]], "relaxed_in": "r²SCAN+U (U = 2.3 eV on Co)", "before_relaxation": {"source": "a calculated one from the Materials Project", "space_group": "P4_2nm", "cell": {"a": 4.613, "c": 9.464}, "sites": [["Li", "2a", 0, 0, 0], ["Cu", "2a", 0, 0, 0.333], ["Co", "2a", 0, 0, 0.6653], ["F", "4c", 0.1967, 0.1967, 0.5099], ["F", "4c", 0.2053, 0.2053, 0.8252], ["F", "4c", 0.214, 0.214, 0.1685]]}}, "values": {"formation_energy_eV_per_atom": -2.285, "energy_above_hull_meV_per_atom": 9, "band_gap_eV": 0.6, "gap_is_direct": true, "least_direct_gap_eV": 0.6, "density_g_per_cm3": 4.24, "volume_Å3_per_atom": 10.6, "magnetic_order": "antiferromagnetic", "kind_of_order_is_decided_in_this_method": true, "net_moment_μB_per_formula_unit": 0.0, "dimensions_of_bonding": 3, "is_polar": true, "nearest_neighbours_Å": {"Co–F": 1.86, "Cu–F": 1.9, "Li–F": 1.93}, "neighbours": {"Li": "6 F (2 at 1.93 and 4 at 2.06 Å) [LiF₆ octahedron, angles 78 to 100°]", "Cu": "6 F (2 at 1.90 and 4 at 2.06 Å) [CuF₆ octahedron, angles 76 to 101°]", "Co": "6 F (2 at 1.86, 2 at 1.94 and 2 at 1.99 Å) [CoF₆ octahedron, angles 82 to 98°]", "F1": "1 Li at 1.93 Å, 1 Co at 1.94 Å and 1 Cu at 2.06 Å", "F2": "1 Cu at 1.90 Å, 1 Co at 1.99 Å and 1 Li at 2.06 Å", "F3": "1 Co at 1.86 Å, 1 Cu at 2.06 Å and 1 Li at 2.06 Å"}, "shortest_distances_of_other_pairs_Å": {"Cu–Co": 3.09, "Li–Co": 3.11, "Li–Cu": 3.12}, "lowest_mixture_of_other_formulas": [{"formula": "LiCoF4", "space_group": "P2_1/c", "share_of_atoms": 0.667, "formation_energy_eV_per_atom": -2.517, "structure_is_from": "OQMD"}, {"formula": "CuF2", "space_group": "P2_1/c", "share_of_atoms": 0.333, "formation_energy_eV_per_atom": -1.847, "structure_is_from": "the Materials Project"}], "energy_above_that_mixture_meV_per_atom": 9}, "notes_on_the_results": {"notes": ["Through its 6 F, Li shares edges with 1 Cu and 1 Co, and corners with 4 Cu and 4 Co. Through its 6 F, Cu shares edges with 1 Li and 1 Co, and corners with 4 Li and 4 Co. Through its 6 F, Co shares edges with 1 Li and 1 Cu, and corners with 4 Li and 4 Cu.", "Occupations of the d shells' natural orbitals, out of 1 for each spin, with U = 2.3 eV on Co: Co, majority 1.00 × 3, 0.99 × 2 and minority 1.00, 0.30, 0.19, 0.18, 0.11.", "The electrons with a U may settle in several states, and this is the lowest that a search found in this cell.", "The crystal has moments on Cu, which has no U, and in our tests on such compounds the gap in r²SCAN+U was typically a third of HSE06's."]}, "run_times": {"relaxation_and_ground_state": ["The learned potential PET-OMat, first guess at the structure, which DFT may not use (18 atoms): 10 s on 4 vCPUs (AMD EPYC).", "r²SCAN+U single point, 15 runs: from 12 s (18 atoms, 64 k-points, light settings) to 46 s (18 atoms, 192 k-points, spin-polarised) on 4 vCPUs (Intel Xeon), summing to 6.2 min.", "r²SCAN+U single point, 9 runs (spin-polarised): from 9 s (36 atoms, 32 k-points, light settings) to 26 s (18 atoms, 200 k-points) on 16 vCPUs, summing to 2.5 min.", "r²SCAN+U search for the lowest filling of the orbitals, 2 runs (spin-polarised, light settings): 37 s (36 atoms, 9 k-points) and 99 s (18 atoms, 16 k-points) on 4 vCPUs (Intel Xeon).", "r²SCAN+U relaxation, 5 runs: from 6 s (18 atoms, 192 k-points, 2 steps) to 26 s (36 atoms, 75 k-points, spin-polarised, 6 steps) on 16 vCPUs, summing to 76 s.", "r²SCAN+U relaxation (18 atoms, 100 k-points, 8 steps): 42 s on 4 vCPUs (Intel Xeon).", "r²SCAN+U single point with band energies, 2 runs (36 atoms, 100 k-points, spin-polarised): 24 s (bands at 39 k-points) and 42 s (bands at 13 k-points) on 16 vCPUs.", "Together these used 1.9 vCPU-hours."]}}